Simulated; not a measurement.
{"formula": "LuVO4", "space_group": "I4_1/a", "property": "spin–orbit splittings at the band edges", "method": {"name": "r²SCAN with spin–orbit coupling", "program": "dft", "known_error": "In our tests on 11 semiconductors with no atom heavier than tellurium, r²SCAN's split-off energies were typically 5% under the measured ones (in Carrier and Wei, arXiv:cond-mat/0403409), while its gaps are usually too narrow, and its spin splittings have had only one test against measurement (Sakano et al., arXiv:1205.3005)."}, "notes": ["The bands, and so the gap, were made self-consistent with spin–orbit coupling, with no atom moved.", "The crystal has an inversion, which with time reversal keeps every level twofold, so no band's spins are split.", "r²SCAN puts lutetium's filled 4f level too high, so it may form the valence top here or mix into it, where a real crystal's doesn't.", "The remaining notes are on the crystal's structure and ground state.", "A real form can lie above another if it is made at high pressure or temperature. DFT can also misrank two forms, as r²SCAN puts rutile above anatase, and hcp Co above bcc.", "In our tests on thirteen oxides of pentavalent V, the gap in r²SCAN was from 13% narrower than the measured one to 30% wider, and more often wider."], "values": {"r²SCAN_gap_without_the_coupling_eV": 2.94, "r²SCAN_gap_with_the_coupling_eV": 2.93, "valence_top_at": "Γ", "conduction_bottom_at": "Γ", "valence_spin_splitting_meV": 0, "valence_spin_splitting_coefficient_α_eV_Å": 0, "conduction_spin_splitting_meV": 0, "conduction_spin_splitting_coefficient_α_eV_Å": 0}, "measured": ["Measured on LuVO4 (I41/amd): band gap 3.76 eV (optical absorption).", "Measured on LuVO4 (I41/amd): optical gap 3.76 eV (at an unstated temperature, by optical absorption, on a single crystal)."], "structure": {"origin_choice": 2, "cell": {"a": 4.97, "c": 10.992}, "sites": [["Lu", "4a", 0, 0.25, 0.125], ["V", "4b", 0, 0.25, 0.625], ["O", "16f", 0.1502, 0.006, 0.2938]], "relaxed_in": "r²SCAN", "starting_structure": "a calculated one from the Materials Project"}, "ground_state": {"method": "r²SCAN", "program": "dft", "energy_above_hull_meV_per_atom": 21, "magnetic_order": "none"}, "notes_on_the_results": {"notes": ["Without the coupling, neither edge is a threefold level that lies clear of the other bands, so no split-off energy is given.", "The remaining notes are on the crystal's structure and ground state.", "The crystal lies 21 meV per atom above another structure of this formula, a measured one (COD 9013518) in space group I4_1/amd."]}, "run_times": {"this_property": ["r²SCAN+SOC single point with band energies (12 atoms, 75 k-points, with a search for the band edges): 37 s on 16 vCPUs (AMD EPYC)."]}}